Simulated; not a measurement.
{"formula": "CsNaOsCl6", "space_group": "C2", "property": "effective masses", "method": {"name": "r²SCAN+rVV10 without spin–orbit coupling or phonons, as the bare bands' conductivity masses, averaged over each edge's carriers at 300 K", "program": "The DFT code and BoltzTraP2 26.3.1"}, "notes": ["A carrier's mass is the harmonic mean over directions.", "The distance to the next band is the least at one k-point, among the states within 0.1 eV of the edge.", "Spin–orbit coupling on its heavy atoms can change the masses markedly.", "The moments are held in their order, which a real crystal may have lost at 300 K. Another order, even of nearly the same energy, can halve or double a heavy mass.", "Values are capped at 50 mₑ. A heavier mass is only rough, and the interpolation's noise can make it far too light.", "The remaining notes are on the crystal's structure and ground state.", "Without a U, the gap in r²SCAN+rVV10 of a compound with moments on an open d shell can be several times too narrow.", "The magnetic orders were compared without spin–orbit coupling, which is strong on Os, and can change which is lowest.", "r²SCAN+rVV10 can choose the wrong magnetic order, or give one to a crystal that really has none."], "caution": "Some of these results are doubtful; see the notes after them.", "values": {"electron_mass_mₑ": 33, "electron_masses_by_direction_mₑ": {"along a": 16, "normal to the ab plane": "over 50", "along b": "over 50"}, "electron_density_of_states_mass_mₑ": 17, "effective_density_of_conduction_states_at_300_K_per_cm3": 1.8e+21, "distance_to_the_next_conduction_band_of_its_spin_eV": 0.0, "hole_mass_mₑ": 9.3, "hole_masses_by_direction_mₑ": {"along a": 3.1, "normal to the ab plane": "over 50", "along b": "over 50"}, "hole_density_of_states_mass_mₑ": 9.3, "effective_density_of_valence_states_at_300_K_per_cm3": 7.1e+20, "distance_to_the_next_valence_band_of_its_spin_eV": 0.47}, "structure": {"cell": {"a": 6.925, "b": 11.151, "c": 7.477, "beta": 91.93}, "sites": [["Cs", "2a", 0, 0, 0], ["Na", "2b", 0, 0.6843, 0.5], ["Os", "2b", 0, 0.3334, 0.5], ["Cl", "4c", 0.1492, 0.4835, 0.6726], ["Cl", "4c", 0.1595, 0.1891, 0.6761], ["Cl", "4c", 0.2433, 0.8281, 0.6993]], "relaxed_in": "r²SCAN+rVV10", "starting_structure": "a calculated one from the Alexandria database"}, "ground_state": {"method": "r²SCAN+rVV10", "program": "dft", "energy_above_hull_meV_per_atom": 81, "magnetic_order": "antiferromagnetic"}, "notes_on_the_results": {"notes": ["Electrons: 15.9 mₑ along a, 58 normal to the ab plane and 94 along b, with a harmonic mean of 33.0. Their density-of-states mass, with all bands and valleys, is 17.5 mₑ. At the edge's own wavevector, the next band of its spin lies 0.04 eV higher. Among the states within 0.1 eV of the edge, that vertical distance falls to zero.", "Holes: 3.15 mₑ along a, 260 normal to the ab plane and 410 along b, with a harmonic mean of 9.26. Their density-of-states mass, with all bands and valleys, is 9.25 mₑ. At the edge's own wavevector, the next band of its spin lies 0.47 eV lower. Among the states within 0.1 eV of the edge, that vertical distance is no smaller.", "The gap of these bands, 0.51 eV, is well under HSE06's, 1.67, so their edges may be other states than the real ones, or have other shapes.", "The magnetic cell is twice as large as the crystal's primitive cell. That folds the bands, so the next band can be the same one, brought from another wavevector.", "The remaining notes are on the crystal's structure and ground state.", "The crystal's relaxation began in space group P312 with 9 atoms in the primitive cell, and didn't keep that symmetry.", "By the formula's charges, its Os has four 5d electrons, and in an octahedron spin–orbit coupling usually leaves such an ion with no moment (J = 0). So the real crystal may well have no moments on Os, and no order of them. In our tests K₂OsBr₆ and Ba₂YIrO₆ kept their moments even with the coupling, though both are really non-magnetic (Warzanowski et al., doi:10.1103/PhysRevB.108.125120, 2023; and Hammerath et al., arXiv:1707.06027, 2017)."], "on_the_method": {"known_error": "We have no test on magnets or on bands as narrow as its electrons' and holes', whose masses depend strongly on the functional, and whose real carriers often hop as small polarons."}}, "run_times": {"this_property": ["r²SCAN+rVV10 single point with band energies, 4 runs (18 atoms, 75 k-points, spin-polarised): from 65 s (bands at 33 k-points) to 4.0 min (bands at 320 k-points) on 16 vCPUs (Intel Xeon), summing to 10 min.", "BoltzTraP2, band interpolation and Boltzmann transport (18 atoms, 8 bands, 156 irreducible k-points): 2 s on 4 vCPUs (AMD EPYC).", "Together these used 2.8 vCPU-hours."]}}